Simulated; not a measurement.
{"series": "Ions by the loss of Cl from SiH2ClX, in the gas", "what_changes": "the ligand X", "about": "These values are gathered from the members' own records, and the series may have further members that aren't given here. A pair of members is compared in the methods that have both. The methods disagree on it if two put it in opposite orders, each by more than any stated margin, and it's otherwise too close to tell if one is within that margin. Signs are counted likewise. A percentage is null where the mean size is within the margin. Agreement between methods doesn't show that they're right.", "quantities": [{"quantity": "the threshold at 0 K of dissociative attachment, with the electron on what is lost, in eV", "methods_and_checks": ["A threshold is the least energy that an electron has to bring for the parts at rest, with no barrier or resonance calculated, and a negative one means that the step gives out energy. Single points in PySCF, in a triple-zeta basis with diffuse functions (quadruple zeta for CCSD(T)), on ωB97X-D3(BJ) structures, with a shared spin–orbit shift and, unless the value is vertical, zero-point energy. A member may never have been made. Each ion has the lowest form that any start reached. Other isomers weren't searched for, and may lie lower. Thresholds of attachment aren't checked against measurements."], "members": [{"member": "e⁻ + SiH2MeCl → SiH2Me + Cl⁻ (X = Me)", "ωB97M-V": 1.29, "PBE0-D3(BJ)": 1.18, "r²SCAN-D4": 1.12, "B2GP-PLYP-D3(BJ)": 1.23, "CCSD(T)": 1.25}, {"member": "e⁻ + SiH2FCl → SiH2F + Cl⁻ (X = F)", "ωB97M-V": 1.37, "PBE0-D3(BJ)": 1.27, "r²SCAN-D4": 1.22, "B2GP-PLYP-D3(BJ)": 1.31, "CCSD(T)": 1.37}, {"member": "e⁻ + SiH2ClBr → SiH2Br + Cl⁻ (X = Br)", "ωB97M-V": 1.14, "PBE0-D3(BJ)": 1.04, "r²SCAN-D4": 0.98, "B2GP-PLYP-D3(BJ)": 1.09, "CCSD(T)": 1.13}, {"member": "e⁻ + SiH2ClI → SiH2I + Cl⁻ (X = I)", "ωB97M-V": 1.06, "PBE0-D3(BJ)": 0.96, "r²SCAN-D4": 0.89, "B2GP-PLYP-D3(BJ)": 1.0, "CCSD(T)": 1.04}], "agreement": {"margin": 0.05, "all methods": {"on_each_member's_sign": {"agree": 4, "disagree": 0}, "on_each_pair's_order": {"agree": 6, "disagree": 0}}, "PBE0-D3(BJ) against ωB97M-V": {"on_each_member's_sign": {"agree": 4, "disagree": 0}, "on_each_pair's_order": {"agree": 6, "disagree": 0}, "mean_difference": -0.103, "mean_absolute_difference_as_percent_of_the_mean_size": 8.4, "mean_absolute_difference_in_changes_between_members_as_percent_of_their_mean_size": 2.8}, "r²SCAN-D4 against ωB97M-V": {"on_each_member's_sign": {"agree": 4, "disagree": 0}, "on_each_pair's_order": {"agree": 6, "disagree": 0}, "mean_difference": -0.163, "mean_absolute_difference_as_percent_of_the_mean_size": 13.4, "mean_absolute_difference_in_changes_between_members_as_percent_of_their_mean_size": 6.5}, "B2GP-PLYP-D3(BJ) against ωB97M-V": {"on_each_member's_sign": {"agree": 4, "disagree": 0}, "on_each_pair's_order": {"agree": 6, "disagree": 0}, "mean_difference": -0.0575, "mean_absolute_difference_as_percent_of_the_mean_size": 4.7, "mean_absolute_difference_in_changes_between_members_as_percent_of_their_mean_size": 2.8}, "CCSD(T) against ωB97M-V": {"on_each_member's_sign": {"agree": 4, "disagree": 0}, "on_each_pair's_order": {"agree": 6, "disagree": 0}, "mean_difference": -0.0175, "mean_absolute_difference_as_percent_of_the_mean_size": 1.4, "mean_absolute_difference_in_changes_between_members_as_percent_of_their_mean_size": 12.0}}}, {"quantity": "the threshold at 0 K of dissociative ionisation, in eV", "methods_and_checks": ["A threshold is the least energy that an electron has to bring for the parts at rest, with no barrier or resonance calculated, and a negative one means that the step gives out energy. Single points in PySCF, in a triple-zeta basis with diffuse functions (quadruple zeta for CCSD(T)), on ωB97X-D3(BJ) structures, with a shared spin–orbit shift and, unless the value is vertical, zero-point energy. A member may never have been made. Each ion has the lowest form that any start reached. Other isomers weren't searched for, and may lie lower. The check that follows covers only the members that are marked as within it. On 16 measured thresholds of dissociative ionisation (of halomethanes, three hydrides and three carbonyls), ωB97M-V is off by a mean of 0.25 eV (2.1%), which passes the limit of 3% that was set beforehand, as do its trends."], "members": [{"member": "e⁻ + SiH2MeCl → SiH2Me⁺ + Cl + 2 e⁻ (X = Me)", "ωB97M-V": 12.08, "PBE0-D3(BJ)": 12.13, "r²SCAN-D4": 12.2, "B2GP-PLYP-D3(BJ)": 12.02, "CCSD(T)": 12.13}, {"member": "e⁻ + SiH2FCl → SiH2F⁺ + Cl + 2 e⁻ (X = F)", "ωB97M-V": 12.9, "PBE0-D3(BJ)": 12.98, "r²SCAN-D4": 13.06, "B2GP-PLYP-D3(BJ)": 12.85, "CCSD(T)": 12.93}, {"member": "e⁻ + SiH2ClBr → SiH2Br⁺ + Cl + 2 e⁻ (X = Br)", "ωB97M-V": 12.41, "PBE0-D3(BJ)": 12.44, "r²SCAN-D4": 12.5, "B2GP-PLYP-D3(BJ)": 12.32, "CCSD(T)": 12.42}, {"member": "e⁻ + SiH2ClI → SiH2I⁺ + Cl + 2 e⁻ (X = I)", "ωB97M-V": 12.21, "PBE0-D3(BJ)": 12.22, "r²SCAN-D4": 12.26, "B2GP-PLYP-D3(BJ)": 12.09, "CCSD(T)": 12.17}], "agreement": {"margin": 0.05, "all methods": {"on_each_member's_sign": {"agree": 4, "disagree": 0}, "on_each_pair's_order": {"agree": 5, "disagree": 0, "too_close_to_tell": 1}}, "PBE0-D3(BJ) against ωB97M-V": {"on_each_member's_sign": {"agree": 4, "disagree": 0}, "on_each_pair's_order": {"agree": 6, "disagree": 0}, "mean_difference": 0.0425, "mean_absolute_difference_as_percent_of_the_mean_size": 0.3, "mean_absolute_difference_in_changes_between_members_as_percent_of_their_mean_size": 8.6}, "r²SCAN-D4 against ωB97M-V": {"on_each_member's_sign": {"agree": 4, "disagree": 0}, "on_each_pair's_order": {"agree": 6, "disagree": 0}, "mean_difference": 0.105, "mean_absolute_difference_as_percent_of_the_mean_size": 0.8, "mean_absolute_difference_in_changes_between_members_as_percent_of_their_mean_size": 13.5}, "B2GP-PLYP-D3(BJ) against ωB97M-V": {"on_each_member's_sign": {"agree": 4, "disagree": 0}, "on_each_pair's_order": {"agree": 6, "disagree": 0}, "mean_difference": -0.08, "mean_absolute_difference_as_percent_of_the_mean_size": 0.6, "mean_absolute_difference_in_changes_between_members_as_percent_of_their_mean_size": 9.0}, "CCSD(T) against ωB97M-V": {"on_each_member's_sign": {"agree": 4, "disagree": 0}, "on_each_pair's_order": {"agree": 5, "disagree": 0, "too_close_to_tell": 1}, "mean_difference": 0.0125, "mean_absolute_difference_as_percent_of_the_mean_size": 0.3, "mean_absolute_difference_in_changes_between_members_as_percent_of_their_mean_size": 10.9}}}, {"quantity": "the threshold at 0 K of dissociative attachment, with the electron on what remains, in eV", "methods_and_checks": ["A threshold is the least energy that an electron has to bring for the parts at rest, with no barrier or resonance calculated, and a negative one means that the step gives out energy. Single points in PySCF, in a triple-zeta basis with diffuse functions (quadruple zeta for CCSD(T)), on ωB97X-D3(BJ) structures, with a shared spin–orbit shift and, unless the value is vertical, zero-point energy. A member may never have been made. Each ion has the lowest form that any start reached. Other isomers weren't searched for, and may lie lower. Thresholds of attachment aren't checked against measurements."], "members": [{"member": "e⁻ + SiH2MeCl → SiH2Me⁻ + Cl (X = Me)", "ωB97M-V": 3.7, "PBE0-D3(BJ)": 3.69, "r²SCAN-D4": 3.72, "B2GP-PLYP-D3(BJ)": 3.75, "CCSD(T)": 3.65}, {"member": "e⁻ + SiH2FCl → SiH2F⁻ + Cl (X = F)", "ωB97M-V": 3.41, "PBE0-D3(BJ)": 3.41, "r²SCAN-D4": 3.48, "B2GP-PLYP-D3(BJ)": 3.48, "CCSD(T)": 3.43}, {"member": "e⁻ + SiH2ClBr → SiH2Br⁻ + Cl (X = Br)", "ωB97M-V": 2.65, "PBE0-D3(BJ)": 2.66, "r²SCAN-D4": 2.72, "B2GP-PLYP-D3(BJ)": 2.71, "CCSD(T)": 2.64}, {"member": "e⁻ + SiH2ClI → SiH2I⁻ + Cl (X = I)", "ωB97M-V": 2.38, "PBE0-D3(BJ)": 2.41, "r²SCAN-D4": 2.46, "B2GP-PLYP-D3(BJ)": 2.45, "CCSD(T)": 2.38}], "agreement": {"margin": 0.05, "all methods": {"on_each_member's_sign": {"agree": 4, "disagree": 0}, "on_each_pair's_order": {"agree": 6, "disagree": 0}}, "PBE0-D3(BJ) against ωB97M-V": {"on_each_member's_sign": {"agree": 4, "disagree": 0}, "on_each_pair's_order": {"agree": 6, "disagree": 0}, "mean_difference": 0.0075, "mean_absolute_difference_as_percent_of_the_mean_size": 0.4, "mean_absolute_difference_in_changes_between_members_as_percent_of_their_mean_size": 2.8}, "r²SCAN-D4 against ωB97M-V": {"on_each_member's_sign": {"agree": 4, "disagree": 0}, "on_each_pair's_order": {"agree": 6, "disagree": 0}, "mean_difference": 0.06, "mean_absolute_difference_as_percent_of_the_mean_size": 2.0, "mean_absolute_difference_in_changes_between_members_as_percent_of_their_mean_size": 3.8}, "B2GP-PLYP-D3(BJ) against ωB97M-V": {"on_each_member's_sign": {"agree": 4, "disagree": 0}, "on_each_pair's_order": {"agree": 6, "disagree": 0}, "mean_difference": 0.0625, "mean_absolute_difference_as_percent_of_the_mean_size": 2.1, "mean_absolute_difference_in_changes_between_members_as_percent_of_their_mean_size": 1.5}, "CCSD(T) against ωB97M-V": {"on_each_member's_sign": {"agree": 4, "disagree": 0}, "on_each_pair's_order": {"agree": 6, "disagree": 0}, "mean_difference": -0.01, "mean_absolute_difference_as_percent_of_the_mean_size": 0.7, "mean_absolute_difference_in_changes_between_members_as_percent_of_their_mean_size": 4.7}}}]}